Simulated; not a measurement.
{"formula": "TmRh3C", "space_group": "Pm-3m", "property": "surface energy and work function", "of": {"face": "(1 1 1)", "termination": "half a plane of C, with TmRh3 at 1.19 Å beneath it as cut"}, "method": {"name": "r²SCAN on a slab", "program": "our DFT code", "known_error": "In our r²SCAN tests, work functions were 0.2 eV too low on average and up to 0.7 (37 faces of 16 crystals), and five elements' mean surface energies within 21% of measurement; compounds' are untested."}, "notes": ["The surface stress is rough: in our test on one face of a metal, it went from 0.8 to 1.9 N/m with the mesh and the thickness.", "The cut leaves half of one plane on each side, and a face that ends in a whole plane can have very different values.", "The cut breaks 20.4 Rh–Rh (2.91 Å), 20.4 Tm–Rh (2.91 Å) and 10.2 Rh–C (2.06 Å) bonds per nm², for the two new faces together.", "The slab is bare and stoichiometric. A learned potential (PET-OMat) chose its cut and starting positions, from which r²SCAN relaxed it. A reconstruction may have been missed, and no other thickness was tried.", "The remaining notes are on the crystal's structure and ground state.", "Tm is calculated as trivalent, with its 4f electrons held in the core, so their moment and levels are left out. Its PAW file is pslibrary's, regenerated with an added f projector that was set by agreement with VASP."], "values": {"surface_energy_J_per_m2": 1.96, "work_function_eV": 4.65, "tensile_surface_stress_averaged_over_directions_N_per_m": 1.9, "outer_atoms_move_out_from_slab_middle_A": {"C": -0.28}}, "structure": {"cell": {"a": 4.122}, "sites": [["Tm", "1a", 0, 0, 0], ["Rh", "3c", 0, 0.5, 0.5], ["C", "1b", 0.5, 0.5, 0.5]], "relaxed_in": "r²SCAN", "starting_structure": "a calculated one from the Materials Project", "slab": {"atoms": 60, "thickness_A": 14.3, "surface_cell": {"a": 5.83, "b": 10.1, "gamma": 90.0}}}, "ground_state": {"method": "r²SCAN", "program": "our DFT code", "energy_above_hull_meV_per_atom": 30, "magnetic_order_without_4f_moments": "none"}, "notes_on_the_results": {"notes": ["Another cut of this face gives 2.05 J/m², as the mean of its two sides."]}, "run_times": {"this_property": ["The learned potential PET-OMat, first guess at the structure, which DFT may not use (5 atoms): 8 s on 4 vCPUs (AMD EPYC).", "The learned potential PET-OMat, screening and relaxations of candidate slabs, 3 runs (at most 112 atoms): from 29 s (1 face) to 2.7 min (7 faces) on 16 vCPUs (AMD EPYC), summing to 3.8 min.", "Our DFT code, r²SCAN relaxation in a fixed cell, 5 runs (cell with vacuum): from 24 s (20 atoms, 81 k-points, 5 steps) to 81 s (60 atoms, 28 k-points, 6 steps) on 16 vCPUs (AMD EPYC), summing to 4.0 min.", "Our DFT code, r²SCAN single point, 7 runs: from 23 s (10 atoms, 1,610 k-points) to 1.8 min (60 atoms, 60 k-points, cell with vacuum) on 16 vCPUs (AMD EPYC), summing to 5.3 min.", "Our DFT code, r²SCAN single point, 3 runs (5 atoms): from 29 s (3,136 k-points) to 47 s (3,220 k-points) on 4 vCPUs (AMD EPYC), summing to 1.9 min.", "Together these used 3.7 vCPU-hours.", "These runs were for 5 cuts of its faces together."]}}